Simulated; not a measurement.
{"formula": "Ca2MgTeO6", "space_group": "C2/m", "property": "electronic permittivity and Born charges", "method": {"name": "HSE06 perturbation theory, with the ions held, on the structure from r²SCAN", "program": "dft", "known_error": "In our tests of HSE06 on 19 crystals without moments, the electronic permittivity was typically 2% from the measured one, and at worst 35% too low."}, "notes": ["The indices and the reflectance, at normal incidence, hold well below the gap and above the vibrations, and the polarisability is by Clausius and Mossotti's relation. A single permittivity is a mean over directions, and the single index and the reflectance follow from the mean electronic permittivity. The principal indices are listed lowest first, and the birefringence is their spread.", "Tensors have x along a and y in the plane of a and b, and a Born tensor is that of the atom at its site's listed position, with a row for each direction of the field. An element's sites are numbered in the structure's order.", "The structure's stability wasn't tested in HSE06.", "The values leave out spin–orbit coupling.", "The remaining notes are on the crystal's structure and ground state.", "The gap in r²SCAN is typically 20 to 30% too narrow, by our tests."], "values": {"electronic_permittivity": 3.32, "refractive_index": 1.82, "principal_refractive_indices": [1.813, 1.817, 1.832], "birefringence": 0.019, "reflectance_below_the_gap": 0.085, "electronic_polarisability_Å3_per_formula_unit": 12.2, "electronic_permittivity_tensor": [[3.35, 0, -0.03], [0, 3.3, 0], [-0.03, 0, 3.3]], "born_charges_e": [{"site": "Ca", "mean": 2.45, "tensor": [[2.43, 0, -0.02], [0, 2.46, 0], [-0.17, 0, 2.47]]}, {"site": "Mg", "mean": 2.37, "tensor": [[2.34, 0, -0.23], [0, 2.36, 0], [0.25, 0, 2.43]]}, {"site": "Te", "mean": 4.69, "tensor": [[4.84, 0, 0.02], [0, 4.62, 0], [0.01, 0, 4.62]]}, {"site": "O1", "mean": -1.99, "tensor": [[-2.09, 0, -0.35], [0, -1.62, 0], [-0.36, 0, -2.26]]}, {"site": "O2", "mean": -2.0, "tensor": [[-1.96, 0.31, 0.24], [0.35, -2.16, -0.26], [0.2, -0.24, -1.86]]}]}, "structure": {"cell": {"a": 9.478, "b": 5.489, "c": 5.502, "beta": 125.11}, "sites": [["Ca", "4i", 0.249, 0, 0.7338], ["Mg", "2a", 0, 0, 0], ["Te", "2d", 0, 0.5, 0.5], ["O", "4i", 0.2618, 0, 0.1683], ["O", "8j", 0.0517, 0.2562, 0.3126]], "relaxed_in": "r²SCAN", "starting_structure": "a calculated one, made by putting other elements into a structure from the Materials Project or the Crystallography Open Database and relaxing it with the learned potential PET-OMat"}, "ground_state": {"method": "r²SCAN", "program": "dft", "energy_above_hull_meV_per_atom": 19, "magnetic_order": "none"}, "notes_on_the_results": {"notes": ["The remaining notes are on the crystal's structure and ground state.", "The crystal lies 19 meV per atom above another structure of this formula, one from Alexandria in space group P2_1/c."]}, "run_times": {"this_property": ["HSE06 single point (10 atoms, 24 k-points): 4 s on 16 vCPUs (AMD EPYC).", "HSE06 DFPT permittivity and Born charges with their ground state (10 atoms, 24 k-points, 96-point k-mesh for the field's response in a reduced basis, 288-point k-mesh for the sum of the electric susceptibility, 3×3×3 k-mesh for the exact exchange in that response): 16 min on 16 vCPUs (Intel Xeon).", "Together these used 4.3 vCPU-hours."]}}